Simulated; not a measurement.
{"formula": "CuAu8Ga2", "space_group": "C2/m", "property": "orbital make-up of the electronic states", "method": {"name": "r²SCAN, with Löwdin's projections of the states", "program": "our DFT code", "known_error": "In our tests on 61 crystals, our DFT code and VASP agreed within 0.05 eV on a centre and 1 point on a share nine times in ten, but another choice of orbitals often changes a share by 10 to 60% of itself, and typically moves a centre by 0.1 eV, or by 0.3 for an early metal's d and 0.7 for a metal's p."}, "notes": ["Our DFT code projects the states on free atoms' orbitals, made orthogonal by Löwdin's method, and our own script averages over energy, so counts and shares are approximate.", "A shell's centre is the mean energy of the middle 80% of its filled states, over all its element's atoms, and its marks are the means around their 10% and 90% points. Its count includes its share of the bonds, so a formally empty shell has one too.", "Energies are from the Fermi level, and states are counted down to −12 eV, or −17 for Ga 4s and Ga 4p. A shell may have gaps between its marks, so its centre is a mean and needn't be a level. Weight in a distant band can pull a mark far out, and the centre too.", "Densities of states are of both spins, and are converged to about 5%, except beside narrow peaks and in dips. Those at the Fermi level are averaged over about 0.1 eV, so beside a steep edge they take in its tail.", "These states are calculated without spin–orbit coupling, which would split Au 5d."], "caution": "Some of these results are doubtful; see the notes after them.", "values": {"filled_shells": {"Cu 3d": {"electrons_per_atom": 9.7, "centre_eV": -2.94, "lower_mark_eV": -4.8, "upper_mark_eV": -2.0}, "Au 5d": {"electrons_per_atom": 9.7, "centre_eV": -4.39, "lower_mark_eV": -6.2, "upper_mark_eV": -2.5}, "Ga 4s": {"electrons_per_atom": 1.4, "centre_eV": -6.61, "lower_mark_eV": -9.5, "upper_mark_eV": -1.2}, "Ga 4p": {"electrons_per_atom": 2.3, "centre_eV": -3.96, "lower_mark_eV": -7.4, "upper_mark_eV": -0.6}}, "states_at_the_fermi_level_per_eV_per_atom": 0.26, "mean_states_per_eV_per_atom_in_ranges_from_the_fermi_level": {"−1.5 to 0 eV": 0.32, "−0.3 to 0 eV": 0.27, "0 to 0.3 eV": 0.27, "0 to 1.5 eV": 0.26}, "shares_at_the_fermi_level_percent": {"Ga 4p": 28, "Au 5d": 22, "Ga 4s": 7, "Cu 3d": 4, "the rest": 40}, "states_at_the_fermi_level_per_eV_per_atom_of_its_element": {"Cu 3d": 0.11, "Au 5d": 0.079, "Ga 4s": 0.098, "Ga 4p": 0.4}}, "structure": {"cell": {"a": 12.223, "b": 7.117, "c": 4.689, "beta": 103.7}, "sites": [["Cu", "2a", 0, 0, 0], ["Au", "4i", 0.2198, 0, 0.0996], ["Au", "4i", 0.3521, 0, 0.6746], ["Au", "8j", 0.0723, 0.2988, 0.7853], ["Ga", "4i", 0.1268, 0, 0.5291]], "relaxed_in": "r²SCAN", "starting_structure": "a calculated one from the Alexandria database"}, "ground_state": {"method": "r²SCAN", "program": "our DFT code", "energy_above_hull_meV_per_atom": 46, "magnetic_order": "none"}, "notes_on_the_results": {"notes": ["Within 1.5 eV of the Fermi level the density of states, per eV and atom and averaged over about 0.1 eV, is highest (0.36) at the lower end of that range. Within 1.5 eV of the Fermi level it is lowest (0.24) at +1.20 eV.", "The rest of the states lies in shells that aren't named, such as most elements' outer s, or in no orbital, as between the atoms. At the Fermi level it is so large that the named shells are a poor description. Most metals' empty p shells aren't projected on, so their neighbours' counts and shares take in part of that weight."]}, "run_times": {"this_property": ["Our DFT code, r²SCAN single point with density of states (11 atoms, 288 k-points, 1,815-point k-mesh for the density of states): 52 s on 16 vCPUs (AMD EPYC)."]}}